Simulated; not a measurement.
{"formula": "SrRu2AsP", "space_group": "I4mm", "property": "Mössbauer parameters", "of": {"nucleus": "99Ru"}, "method": {"name": "r²SCAN", "program": "dft", "known_error": "In our tests its isomer shifts missed 11 measured ones by 0.06 mm/s on average, of a range of 1.9."}, "notes": ["The parameters are for atoms at rest. Velocities are for the γ ray of 89.4 keV. The coupling is eQVzz, for the excited level's tabulated quadrupole moment Q of +231 mb (Stone, IAEA, INDC(NDS)-0833, 2021).", "The isomer shift is against Ru metal, from the density at the nucleus by a straight line that is fitted to the measured shifts of 11 sites. Four of those are complex ions, which we calculated in salts of our own choice. We haven't compared this nucleus's calculated couplings with measured ones."], "structure": {"cell": {"a": 4.09, "c": 11.423}, "sites": [["Sr", "2a", 0, 0, 0], ["Ru", "4b", 0, 0.5, 0.2428], ["As", "2a", 0, 0, 0.3565], ["P", "2a", 0, 0, 0.6501]], "relaxed_in": "r²SCAN", "starting_structure": "a calculated one from the Open Quantum Materials Database"}, "values": {"sites": {"Ru": {"isomer_shift_mm_per_s": -0.49, "quadrupole_coupling_mm_per_s": 0.38, "Vzz_1e21_V_per_m2": 4.95, "asymmetry": 0.38, "Vzz_axis": "along c"}}}, "ground_state": {"method": "r²SCAN", "program": "dft", "energy_above_hull_meV_per_atom": 0, "magnetic_order": "none"}, "notes_on_the_results": {"notes": ["By Löwdin's projections, Ru's d orbitals hold 7.52 electrons, and dxy + dx²−y² − (dxz + dyz)/2 − dz² is −0.24, with z along the axis of Vzz. These counts move charge from anions to cations, so they compare only between sites with like neighbours, and to about 0.03 electron. A positive imbalance makes Vzz more positive, but uneven p orbitals, which aren't counted, often outweigh it."]}, "run_times": {"this_property": ["r²SCAN single point with electric field gradients, 2 runs (5 atoms): 23 s (1,944 k-points) and 41 s (4,000 k-points) on 4 vCPUs (AMD EPYC).", "r²SCAN single point (5 atoms, 864 k-points): 15 s on 4 vCPUs (AMD EPYC).", "Together these used 5.3 vCPU-minutes."]}}